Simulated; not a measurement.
{"formula": "HgCd2PuO6", "space_group": "P1", "property": "electric field gradients and quadrupole couplings", "method": {"name": "r²SCAN+U (U = 1 eV on Pu)", "program": "dft", "known_error": "These runs use the DFT code's usual PAW data, as the ground state did."}, "notes": ["The gradients are for atoms at rest. Vzz is the tensor's principal value of largest size. A coupling is the size of eQVzz/h, for the isotope's tabulated quadrupole moment Q (Stone, IAEA, INDC(NDS)-0833, 2021). A site's number counts its element's sites in the structure's order.", "Spin–orbit coupling is left out, which can move the gradients at and beside Hg and Pu. In our tests it moved some heavy elements' by next to nothing, and Bi's in Bi₂Se₃ by over half.", "We haven't compared a gradient at Hg with measurement, so the known error doesn't cover it.", "The gradients are those of the magnetic state, whose order, uneven filling of the orbitals or slight distortion can give a site a gradient or an asymmetry that the structure's symmetry forbids. Where it makes a site's atoms differ, the largest is given. An NQR line leaves out the hyperfine field of that order, which would split it.", "The remaining notes are on the crystal's structure and ground state.", "r²SCAN+U can choose the wrong magnetic order, or give one to a crystal that really has none."], "caution": "Some of these results are doubtful; see the notes after them.", "values": {"sites": {"Hg": {"Vzz_1e21_V_per_m2": -51.6, "asymmetry": 0.13, "Vzz_axis": "towards a neighbouring O", "isotope": "201Hg", "quadrupole_coupling_size_MHz": 483, "highest_NQR_line_MHz": 242}, "Cd1": {"Vzz_1e21_V_per_m2": 8.57, "asymmetry": 0.3}, "Cd2": {"Vzz_1e21_V_per_m2": 6.66, "asymmetry": 0.93}, "Pu": {"Vzz_1e21_V_per_m2": null}, "O1": {"Vzz_1e21_V_per_m2": 7.96, "asymmetry": 0.67, "isotope": "17O", "quadrupole_coupling_size_MHz": 4.93, "highest_NQR_line_MHz": 1.38}, "O2": {"Vzz_1e21_V_per_m2": -6.29, "asymmetry": 0.64, "isotope": "17O", "quadrupole_coupling_size_MHz": 3.9, "highest_NQR_line_MHz": 1.09}, "O3": {"Vzz_1e21_V_per_m2": -5.31, "asymmetry": 0.26, "isotope": "17O", "quadrupole_coupling_size_MHz": 3.29, "highest_NQR_line_MHz": 0.973}, "O4": {"Vzz_1e21_V_per_m2": 5.39, "asymmetry": 0.67, "isotope": "17O", "quadrupole_coupling_size_MHz": 3.34, "highest_NQR_line_MHz": 0.932}, "O5": {"Vzz_1e21_V_per_m2": 4.16, "asymmetry": 0.25, "isotope": "17O", "quadrupole_coupling_size_MHz": 2.57, "highest_NQR_line_MHz": 0.763}, "O6": {"Vzz_1e21_V_per_m2": 7.71, "asymmetry": 0.58, "isotope": "17O", "quadrupole_coupling_size_MHz": 4.77, "highest_NQR_line_MHz": 1.35}}}, "structure": {"cell": {"a": 5.553, "b": 5.863, "c": 5.958, "alpha": 94.59, "beta": 114.5, "gamma": 116.81}, "sites": [["Hg", "1a", 0, 0, 0], ["Cd", "1a", 0.3783, 0.1699, 0.6239], ["Cd", "1a", 0.4502, 0.7268, 0.152], ["Pu", "1a", 0.0027, 0.4982, 0.5164], ["O", "1a", 0.1827, 0.8852, 0.813], ["O", "1a", 0.1786, 0.7373, 0.3294], ["O", "1a", 0.4206, 0.5603, 0.762], ["O", "1a", 0.5906, 0.4434, 0.3033], ["O", "1a", 0.8582, 0.2956, 0.7337], ["O", "1a", 0.9028, 0.1039, 0.278]], "relaxed_in": "r²SCAN+U (U = 1 eV on Pu)", "starting_structure": "a calculated one from the Alexandria database"}, "ground_state": {"method": "r²SCAN+U", "program": "dft", "energy_above_hull_meV_per_atom": 105, "magnetic_order": "ferromagnetic"}, "notes_on_the_results": {"notes": ["In 10²¹ V/m², Vzz comes out as +11.3 (asymmetry 0.67) at Pu. That isn't given as a value, since the f shell may be partly filled, and this calculation can't be relied on for which of its orbitals are filled.", "Where the asymmetry is near 1, Vzz's sign and axis say little.", "The remaining notes are on the crystal's structure and ground state.", "The ground state's moments on plutonium are the spins alone, without the orbital moments that spin–orbit coupling brings. The real moments on plutonium, and their order, may be quite different, or they may vanish.", "The electrons with a U may settle in several states, and this is the lowest that a search found in this cell."]}, "run_times": {"this_property": ["r²SCAN+U single point with electric field gradients (10 atoms, 336 k-points, spin-polarised): 2.2 min on 16 vCPUs (Intel Xeon)."]}}